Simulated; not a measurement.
{"formula": "CaMn2O4", "space_group": "P-1", "property": "altermagnetism and spin splitting", "method": {"name": "r²SCAN+U (U = 1.7 eV on Mn)", "program": "dft", "known_error": "Its classing of a given order agreed with a second analysis for all 137 antiferromagnets in our tests, so it is as sure as the calculated order and structure."}, "notes": ["The remaining notes are on the crystal's structure and ground state.", "In our tests on oxides, the gap in r²SCAN with a U missed measured ones by 0.5 eV on average, and was about as often too wide as too narrow.", "r²SCAN+U can choose the wrong magnetic order, or give one to a crystal that really has none."], "structure": {"cell": {"a": 3.283, "b": 4.982, "c": 5.858, "alpha": 68.21, "beta": 80.29, "gamma": 82.44}, "sites": [["Ca", "1a", 0, 0, 0], ["Mn", "2i", 0.3056, 0.2812, 0.461], ["O", "2i", 0.1443, 0.4715, 0.6983], ["O", "2i", 0.4064, 0.0223, 0.285]], "relaxed_in": "r²SCAN+U (U = 1.7 eV on Mn)", "starting_structure": "a calculated one from the Alexandria database"}, "values": {"is_altermagnet": false, "largest_spin_moment_within_a_sphere_μB": 3.27}, "measured": ["Measured on CaMn2O4 (orthorhombic, Pbcm): ordered moment 3.6 μB (for Mn, 4.2 K)."], "ground_state": {"method": "r²SCAN+U", "program": "dft", "energy_above_hull_meV_per_atom": 65, "magnetic_order": "antiferromagnetic"}, "notes_on_the_results": {"notes": ["In the calculated order, spins are opposed in all of the Mn–Mn pairs at 2.83 Å and in all at 2.87 Å. The real crystal's pattern can be another.", "It isn't an altermagnet, since an inversion takes one spin's atoms to the other's, which makes the two spins' bands the same at every k-point. None of the orders that were searched is one.", "The remaining notes are on the crystal's structure and ground state.", "The crystal lies 65 meV per atom above another structure of this formula, a measured one (COD 9012372) in space group Pbcm."]}}